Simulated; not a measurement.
{"fragment": "Zr(CH3CH(CH2)CH3)Br3", "formula": "ZrC4H9Br3", "abbreviations": {"CH3CH(CH2)CH3": "isobutyl, C4H9"}, "face": "D0₂₃-ZrAl₃(110)", "about": "Part of a network of reactions for the thermal atomic layer deposition of ZrAl3 on itself. The slab was cut from the crystal at rev-vdW-DF2's lattice (a = 4.007, c = 17.296 Å), and is 8.6 Å thick, with its lowest 57% of atoms held and Al outermost. In rev-vdW-DF2 it had the lowest surface energy of 26 endings of 5 low-index faces that aren't polar, each in its smallest cell, at chemical potentials midway between those of the film's equilibria with its two neighbouring solids. In rev-vdW-DF2's tests of this slab with Cl, CO and an adatom, a finer k-mesh than the energies' moved an energy of adsorption by up to 0.03 eV (1.9%), a wider cell (where the site was the same) by 0.01 eV (0.7%), and more held layers by 0.05 eV (3.6%), where the percentages are of those energies' mean size. The film is taken to be this form of the crystal, though it may grow in another, or be amorphous.", "method": "Plane-wave PAW DFT. rev-vdW-DF2 made the structures and vibrations, from starts that learned potentials proposed, and r²SCAN+rVV10, optB88-vdW and RPBE are single points on those structures. optB88-vdW is close kin to rev-vdW-DF2, so their agreement shows little, and RPBE has no dispersion, so it binds large fragments too weakly. A star marks what is adsorbed. Each fragment is alone in its cell on a clean face, where a film that grows is crowded and rough. Energies are electronic, with no zero-point energy unless they say so. The slab is Al66Zr18, with its lowest 48 atoms held, in a cell of 1.47 nm² by 27.5 Å, with a dipole correction. Its k-mesh is 2×2 shifted for structures and 3×3 shifted for energies, which are extrapolated from a Gaussian smearing of 0.2 eV. Each energy had a search for lower electronic states. rev-vdW-DF2's also tested for a magnet, and the other methods have spin only where it found one. Free molecules and solids were relaxed in rev-vdW-DF2 too, in cells and meshes of their own, and each method has one cutoff for them and the slab. Atoms count as bonded within 1.22 times the sum of their covalent radii plus 0.1 Å, and hollows of different stacking aren't told apart. Wavenumbers are with the slab held still, so by the reduced mass the stretch of a bond to one of its atoms is too low, by up to about half where that atom is much the lighter.", "search": "The learned potential PET-MAD relaxed 112 starts, which were made by docking it at random sites. It then tried 96 changes to the lowest. Another learned potential relaxed 144 more starts. DFT relaxed 5 of the proposed structures.", "known_errors": ["Against 9 binding energies of H, O and small molecules on Ru, Rh and Ir, derived from measurements, the mean absolute error was 0.33 eV (29% of the mean size) in rev-vdW-DF2, 0.49 (43%) in r²SCAN+rVV10, 0.33 (29%) in optB88-vdW and 0.29 (25%) in RPBE. In rev-vdW-DF2, all of them were too strong. RPBE's error is mostly that of NH₃ and two alkanes, which it binds too weakly or not at all. In rev-vdW-DF2, 7 differences between them of over 0.2 eV (0.61 on average) were 25% off, and 100% had the right sign. So rev-vdW-DF2 missed our pass mark (0.2 eV and 25%, with differences under 50% off and 85% right in sign). Trends between faces are barely tested. No measured case had a halogen, a precursor or a large ligand, or was on Mo or a compound.", "In all 26 whole reactions that were checked against tabulated enthalpies (of metal halides, carbonyls and RuO₄), all four methods put the way from the gaseous precursor to the film too far uphill, by a mean 1.6 to 1.9 eV a molecule (47% to 57% of the mean size). Their spread doesn't show this error, and how it's shared among the steps is unknown.", "A random 75 early fragments were searched again, about three times as hard and from another seed. In rev-vdW-DF2 that found a state over 0.1 eV lower (3% of a mean formation energy) in 6 of them, by at most 0.8 eV. The larger ones among them had had about 50 to 65 starts on PET-MAD, where later ones have 112."], "first_starts_that_became_something_else_on_PET-MAD": {"Zr(CH3CH(CH2)CH3)Br2* + Br*": 6, "ZrBr3* + CH3CH(CH2)CH3*": 2}, "formation_energy_eV": {"reaction": "Zr(solid) + 3 HBr(g) + 4 CH4(g) → Zr(CH3CH(CH2)CH3)Br3* + 5 H2(g)", "rev-vdW-DF2": -4.11, "r²SCAN+rVV10": -4.27, "optB88-vdW": -4.37, "RPBE": -1.77, "range": "2.60 eV, 72% of their mean size (0.26 eV without RPBE)", "signs": "agree"}, "in_rev-vdW-DF2": {"bonded": "Zr to 4 Al and 1 Zr; Br to 1 Al (×3); C to 1 Al", "bonds_to_the_slab_Å": {"Zr1–Al(s)": [2.92, 3.1, 3.15, 3.18], "Zr1–Zr(s)": [3.01], "Br2–Al(s)": [2.54], "Br3–Al(s)": [2.63], "Br4–Al(s)": [2.59], "C5–Al(s)": [2.21]}, "own_bonds_Å": {"Zr1–Br2": 2.75, "Zr1–Br3": 2.65, "Zr1–Br4": 2.71, "Zr1–C5": 2.48, "Zr1–H6": 2.21, "C5–C8": 1.55, "C8–C10": 1.52, "C8–C14": 1.53}, "bader_charge_e": -1.44, "bader_charges_e": {"Zr1": 1.39, "Br2": -0.72, "Br3": -0.68, "Br4": -0.7, "C5": -0.69, "C8": 0.07, "C10": 0.01, "C14": 0.02}, "work_function_eV": {"clean": 4.21, "with_it": 4.13}, "d_band_centre_of_the_bonded_atoms_when_clean_eV": 1.24, "largest_move_of_a_slab_atom_Å": 0.24, "poses_and_their_eV_above_it_on_the_structures_mesh": [["Zr to 4 Al and 1 Zr; Br to 1 Al (×3); C to 1 Al", 0.0], ["Zr to 4 Al and 1 Zr; Br to 1 Al (×3); C to 1 Al", 0.02], ["Zr to 5 Al; Br to 1 Al (×3); C to 1 Al", 0.26]], "structure_Å": "Zr1 0.00 0.00 1.56; Br2 -0.11 2.58 2.52; Br3 2.52 0.06 2.37; Br4 -2.55 -0.06 2.46; C5 0.02 -2.42 2.10; H6 0.17 -1.70 2.96; H7 -1.07 -2.61 2.10; C8 0.74 -3.70 2.60; H9 0.73 -4.44 1.77; C10 2.19 -3.45 2.98; H11 2.27 -2.76 3.83; H12 2.77 -3.03 2.14; H13 2.67 -4.40 3.27; C14 -0.04 -4.32 3.76; H15 -0.09 -3.63 4.62; H16 0.44 -5.25 4.09; H17 -1.08 -4.56 3.46; Zr(s) -0.14 0.25 -1.43; Al(s) -0.68 2.72 0.05; Al(s) -2.64 0.73 0.00; Al(s) 2.51 -0.27 -0.24; Al(s) 0.42 -2.38 -0.07"}, "run_times": ["a search for a fragment's poses with the learned potential PET-MAD (101 atoms): 1,539 s on 16 vCPUs (Intel Xeon).", "relaxations with a learned potential, and not DFT (101 atoms): 34 s on one shared H100.", "rev-vdW-DF2 relaxation of a slab, 6 runs (84 to 101 atoms): 34 to 335 s each on 16 vCPUs (AMD EPYC, Intel Xeon).", "rev-vdW-DF2 single point on a slab, with a search for lower electronic states, 3 runs (84 to 101 atoms): 20 to 343 s each on 16 vCPUs (AMD EPYC).", "r²SCAN+rVV10 single point on a slab, with a search for lower electronic states, 2 runs (84 to 101 atoms): 112 to 182 s each on 16 vCPUs (AMD EPYC, Intel Xeon).", "optB88-vdW single point on a slab, with a search for lower electronic states, 2 runs (84 to 101 atoms): 56 to 71 s each on 16 vCPUs (AMD EPYC).", "RPBE single point on a slab, with a search for lower electronic states, 2 runs (84 to 101 atoms): 30 to 62 s each on 16 vCPUs (AMD EPYC, Intel Xeon).", "rev-vdW-DF2 force constants of an adsorbate by finite differences in the DFT code, 3 runs (101 atoms): 475 to 1,199 s each on 16 vCPUs (AMD EPYC, Intel Xeon)."]}